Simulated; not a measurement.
{"series": "Wet etching by peracetic acid, as an oxidant, with 3 further water molecules: Ge–GeH₃, with H or OH on the centre", "what_changes": "the number of OH groups on the centre", "about": "These values are gathered from the members' own records, and the series may have further members that aren't given here. A pair of members is compared in the methods that have both. The methods disagree on it if two put it in opposite orders, each by more than any stated margin, and it's otherwise too close to tell if one is within that margin. Signs are counted likewise. A percentage is null where the mean size is within the margin. Agreement between methods doesn't show that they're right.", "quantities": [{"quantity": "the free-energy barrier at 25 °C, in kJ/mol, as the largest rise from the separate reactants, their complex or an intermediate", "methods_and_checks": ["Each cluster is a free molecule, whose name gives the bond that breaks after a dash, or as atoms 1 and 2 of its SMILES, and one step's rate isn't a film's etch rate. The functionals' values are def2-TZVPD single points by PySCF 2.15.1, in SMD water unless another continuum is named, on B3LYP-D4's structures, which a learned potential proposed, and with B3LYP-D4's vibrations. Any CCSD(T) is Psi4 1.11's DLPNO, with MP2's correction to the basis limit and ωB97M-V's solvation. The separate reactants are the cluster alone, and the etchant with its waters, each at 1 mol/L but for water, which is pure. Every method's barrier is along the path whose top is the lowest found by ωB97M-V, though it may start from a minimum beside that path, and every method's highest free energy is on that same path, which needn't be the lowest by the other methods. These calculations missed their check against measurements. ωB97M-V's barriers are 13 kJ/mol (17%) off on average for molecules in water, and order 49 of 53 clearly different pairs rightly, but its differences are about as far off as the measured ones are large. Against films' etch rates it's 27 kJ/mol (30%) off for Si, Ge and their compounds, and 44 (54%) too low for metals' oxides. It orders only 24 of 35 clear pairs of films rightly, and wrongly makes nitride faster than silica in dilute HF, and Ge slower than Si in H₂O₂.", "In our oxidations by peroxides, ωB97M-V is on average 14 kJ/mol (about 12% of the barrier) above CCSD(T) at 100 highest saddles whose O–O is over 1.7 Å, by up to 49, but on average level with it at 292 shorter ones. So a barrier with a long O–O is probably too high, and its choice between two mechanisms with unlike O–O lengths is unreliable.", "The products' complex is the lowest oxidised form that was found, which may lie further steps beyond the last saddle."], "members": [{"member": "GeH₃–GeH₃", "note": "Oxidation in one step. Its record lists a doubt.", "ωB97M-V": 153.6, "PBE0-D3(BJ)": 132.7, "r²SCAN-D4": 95.5, "LC-ωPBE-D3(BJ)": 180.1, "ωB97M-V in C-PCM": 164.0}, {"member": "GeH₂(OH)–GeH₃", "note": "Oxidation in several steps. Its record lists a doubt.", "ωB97M-V": 109.7, "PBE0-D3(BJ)": 91.4, "r²SCAN-D4": 63.6, "LC-ωPBE-D3(BJ)": 135.2, "ωB97M-V in C-PCM": 115.0}, {"member": "Ge(OH)₃–GeH₃", "note": "Oxidation in several steps.", "ωB97M-V": 120.5, "PBE0-D3(BJ)": 99.2, "r²SCAN-D4": 65.3, "LC-ωPBE-D3(BJ)": 142.4, "ωB97M-V in C-PCM": 127.3}], "agreement": {"margin": 4.0, "all methods": {"on_each_member's_sign": {"agree": 3, "disagree": 0}, "on_each_pair's_order": {"agree": 2, "disagree": 0, "too_close_to_tell": 1}}, "PBE0-D3(BJ) against ωB97M-V": {"on_each_member's_sign": {"agree": 3, "disagree": 0}, "on_each_pair's_order": {"agree": 3, "disagree": 0}, "mean_difference": -20.2, "mean_absolute_difference_as_percent_of_the_mean_size": 15.8, "mean_absolute_difference_in_changes_between_members_as_percent_of_their_mean_size": 6.8}, "r²SCAN-D4 against ωB97M-V": {"on_each_member's_sign": {"agree": 3, "disagree": 0}, "on_each_pair's_order": {"agree": 2, "disagree": 0, "too_close_to_tell": 1}, "mean_difference": -53.1, "mean_absolute_difference_as_percent_of_the_mean_size": 41.5, "mean_absolute_difference_in_changes_between_members_as_percent_of_their_mean_size": 27.3}, "LC-ωPBE-D3(BJ) against ωB97M-V": {"on_each_member's_sign": {"agree": 3, "disagree": 0}, "on_each_pair's_order": {"agree": 3, "disagree": 0}, "mean_difference": 24.6, "mean_absolute_difference_as_percent_of_the_mean_size": 19.3, "mean_absolute_difference_in_changes_between_members_as_percent_of_their_mean_size": 10.5}, "ωB97M-V in C-PCM against ωB97M-V": {"on_each_member's_sign": {"agree": 3, "disagree": 0}, "on_each_pair's_order": {"agree": 3, "disagree": 0}, "mean_difference": 7.5, "mean_absolute_difference_as_percent_of_the_mean_size": 5.9, "mean_absolute_difference_in_changes_between_members_as_percent_of_their_mean_size": 11.6}}}, {"quantity": "the path's highest free energy above the separate reactants at 25 °C, in kJ/mol", "methods_and_checks": ["Each cluster is a free molecule, whose name gives the bond that breaks after a dash, or as atoms 1 and 2 of its SMILES, and one step's rate isn't a film's etch rate. The functionals' values are def2-TZVPD single points by PySCF 2.15.1, in SMD water unless another continuum is named, on B3LYP-D4's structures, which a learned potential proposed, and with B3LYP-D4's vibrations. Any CCSD(T) is Psi4 1.11's DLPNO, with MP2's correction to the basis limit and ωB97M-V's solvation. The separate reactants are the cluster alone, and the etchant with its waters, each at 1 mol/L but for water, which is pure. Every method's barrier is along the path whose top is the lowest found by ωB97M-V, though it may start from a minimum beside that path, and every method's highest free energy is on that same path, which needn't be the lowest by the other methods. These calculations missed their check against measurements. ωB97M-V's barriers are 13 kJ/mol (17%) off on average for molecules in water, and order 49 of 53 clearly different pairs rightly, but its differences are about as far off as the measured ones are large. Against films' etch rates it's 27 kJ/mol (30%) off for Si, Ge and their compounds, and 44 (54%) too low for metals' oxides. It orders only 24 of 35 clear pairs of films rightly, and wrongly makes nitride faster than silica in dilute HF, and Ge slower than Si in H₂O₂.", "In our oxidations by peroxides, ωB97M-V is on average 14 kJ/mol (about 12% of the barrier) above CCSD(T) at 100 highest saddles whose O–O is over 1.7 Å, by up to 49, but on average level with it at 292 shorter ones. So a barrier with a long O–O is probably too high, and its choice between two mechanisms with unlike O–O lengths is unreliable.", "The products' complex is the lowest oxidised form that was found, which may lie further steps beyond the last saddle."], "members": [{"member": "GeH₃–GeH₃", "ωB97M-V": 153.6, "PBE0-D3(BJ)": 132.7, "r²SCAN-D4": 95.5, "LC-ωPBE-D3(BJ)": 180.1, "ωB97M-V in C-PCM": 164.0}, {"member": "GeH₂(OH)–GeH₃", "ωB97M-V": 109.7, "PBE0-D3(BJ)": 91.4, "r²SCAN-D4": 63.6, "LC-ωPBE-D3(BJ)": 135.2, "ωB97M-V in C-PCM": 115.0}, {"member": "Ge(OH)₃–GeH₃", "ωB97M-V": 120.5, "PBE0-D3(BJ)": 99.2, "r²SCAN-D4": 65.3, "LC-ωPBE-D3(BJ)": 142.4, "ωB97M-V in C-PCM": 127.3}], "agreement": {"margin": 4.0, "all methods": {"on_each_member's_sign": {"agree": 3, "disagree": 0}, "on_each_pair's_order": {"agree": 2, "disagree": 0, "too_close_to_tell": 1}}, "PBE0-D3(BJ) against ωB97M-V": {"on_each_member's_sign": {"agree": 3, "disagree": 0}, "on_each_pair's_order": {"agree": 3, "disagree": 0}, "mean_difference": -20.2, "mean_absolute_difference_as_percent_of_the_mean_size": 15.8, "mean_absolute_difference_in_changes_between_members_as_percent_of_their_mean_size": 6.8}, "r²SCAN-D4 against ωB97M-V": {"on_each_member's_sign": {"agree": 3, "disagree": 0}, "on_each_pair's_order": {"agree": 2, "disagree": 0, "too_close_to_tell": 1}, "mean_difference": -53.1, "mean_absolute_difference_as_percent_of_the_mean_size": 41.5, "mean_absolute_difference_in_changes_between_members_as_percent_of_their_mean_size": 27.3}, "LC-ωPBE-D3(BJ) against ωB97M-V": {"on_each_member's_sign": {"agree": 3, "disagree": 0}, "on_each_pair's_order": {"agree": 3, "disagree": 0}, "mean_difference": 24.6, "mean_absolute_difference_as_percent_of_the_mean_size": 19.3, "mean_absolute_difference_in_changes_between_members_as_percent_of_their_mean_size": 10.5}, "ωB97M-V in C-PCM against ωB97M-V": {"on_each_member's_sign": {"agree": 3, "disagree": 0}, "on_each_pair's_order": {"agree": 3, "disagree": 0}, "mean_difference": 7.5, "mean_absolute_difference_as_percent_of_the_mean_size": 5.9, "mean_absolute_difference_in_changes_between_members_as_percent_of_their_mean_size": 11.6}}}, {"quantity": "the free energy of the whole reaction with the neutral reagent, between separate molecules with no explicit water at 25 °C, in kJ/mol", "methods_and_checks": ["Each cluster is a free molecule, whose name gives the bond that breaks after a dash, or as atoms 1 and 2 of its SMILES, and one step's rate isn't a film's etch rate. The functionals' values are def2-TZVPD single points by PySCF 2.15.1, in SMD water unless another continuum is named, on B3LYP-D4's structures, which a learned potential proposed, and with B3LYP-D4's vibrations. Any CCSD(T) is Psi4 1.11's DLPNO, with MP2's correction to the basis limit and ωB97M-V's solvation. The separate reactants are the cluster alone, and the etchant with its waters, each at 1 mol/L but for water, which is pure.", "Against eight measured equilibria, ωB97M-V's net reactions are 28 kJ/mol (109%) too favourable for the four in which HF replaces a borate's OH, and 6 (47%) off on average for the rest."], "members": [{"member": "GeH₃–GeH₃", "ωB97M-V": -350.0, "PBE0-D3(BJ)": -331.4, "r²SCAN-D4": -333.1, "LC-ωPBE-D3(BJ)": -349.0, "CCSD(T)": -353.9, "ωB97M-V in C-PCM": -342.4}, {"member": "GeH₂(OH)–GeH₃", "ωB97M-V": -374.1, "PBE0-D3(BJ)": -355.2, "r²SCAN-D4": -358.2, "LC-ωPBE-D3(BJ)": -373.4, "CCSD(T)": -378.7, "ωB97M-V in C-PCM": -368.9}, {"member": "Ge(OH)₃–GeH₃", "ωB97M-V": -367.4, "PBE0-D3(BJ)": -349.6, "r²SCAN-D4": -352.5, "LC-ωPBE-D3(BJ)": -369.4, "CCSD(T)": -373.3, "ωB97M-V in C-PCM": -369.0}], "agreement": {"margin": 4.0, "all methods": {"on_each_member's_sign": {"agree": 3, "disagree": 0}, "on_each_pair's_order": {"agree": 2, "disagree": 0, "too_close_to_tell": 1}}, "PBE0-D3(BJ) against ωB97M-V": {"on_each_member's_sign": {"agree": 3, "disagree": 0}, "on_each_pair's_order": {"agree": 3, "disagree": 0}, "mean_difference": 18.4, "mean_absolute_difference_as_percent_of_the_mean_size": 5.1, "mean_absolute_difference_in_changes_between_members_as_percent_of_their_mean_size": 4.6}, "r²SCAN-D4 against ωB97M-V": {"on_each_member's_sign": {"agree": 3, "disagree": 0}, "on_each_pair's_order": {"agree": 3, "disagree": 0}, "mean_difference": 15.9, "mean_absolute_difference_as_percent_of_the_mean_size": 4.4, "mean_absolute_difference_in_changes_between_members_as_percent_of_their_mean_size": 8.3}, "LC-ωPBE-D3(BJ) against ωB97M-V": {"on_each_member's_sign": {"agree": 3, "disagree": 0}, "on_each_pair's_order": {"agree": 2, "disagree": 0, "too_close_to_tell": 1}, "mean_difference": -0.1, "mean_absolute_difference_as_percent_of_the_mean_size": 0.3, "mean_absolute_difference_in_changes_between_members_as_percent_of_their_mean_size": 12.4}, "CCSD(T) against ωB97M-V": {"on_each_member's_sign": {"agree": 3, "disagree": 0}, "on_each_pair's_order": {"agree": 3, "disagree": 0}, "mean_difference": -4.8, "mean_absolute_difference_as_percent_of_the_mean_size": 1.3, "mean_absolute_difference_in_changes_between_members_as_percent_of_their_mean_size": 8.3}, "ωB97M-V in C-PCM against ωB97M-V": {"on_each_member's_sign": {"agree": 3, "disagree": 0}, "on_each_pair's_order": {"agree": 2, "disagree": 0, "too_close_to_tell": 1}, "mean_difference": 3.73, "mean_absolute_difference_as_percent_of_the_mean_size": 1.3, "mean_absolute_difference_in_changes_between_members_as_percent_of_their_mean_size": 38.2}}}]}